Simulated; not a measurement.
{"formula": "Ca2MgSi2O7", "space_group": "P-42_1m", "property": "the electronic and static permittivities, Born charges and optical vibrations at Γ", "method": {"name": "the dielectric response, starting from the crystal as relaxed in BLYP", "program": "our DFT code", "run_in": "BLYP", "as_run": ["Our DFT code calculated the response to a field and the vibrations at Γ by perturbation theory in BLYP, for the relaxed crystal."], "by_quantity": ["birefringence: BLYP, of the electrons alone, at long wavelengths; in size", "refractive index: BLYP, of the electrons alone, at long wavelengths"], "in_general": "Perturbation theory gives the electronic permittivity and, except in most magnets, the Born charges. Where it can't take the ground state's functional, another stands in. Harmonic vibrations give the ions' part. Against measurements, r²SCAN's electronic permittivity was typically 5% off (HSE06's 2%), at worst 31% high or 66% low, and the top frequency 3%. Across 120 crystals, r²SCAN's static permittivity was typically 4% off below 20, and 21% above. Our DFT code gives the electrons' response and force constants. A repeat uses VASP. Our own scripts take slopes where runs give only forces or Berry phases, impose symmetry and sum rules, find the modes, and apply Gonze and Lee's formulas."}, "notes": ["Our DFT code calculated the response to a field and the vibrations at Γ by perturbation theory in BLYP, for the relaxed crystal."], "caution": "Some of these results are doubtful; see the notes after them.", "structure": {"cell": {"a": 7.951, "c": 5.096}, "sites": [["Ca", "4e", 0.1716, 0.6716, 0.499], ["Mg", "2a", 0, 0, 0], ["Si", "4e", 0.3594, 0.8594, 0.0683], ["O", "2c", 0, 0.5, 0.8158], ["O", "4e", 0.3566, 0.8566, 0.7512], ["O", "8f", 0.0823, 0.1853, 0.7844]], "relaxed_in": "BLYP", "starting_structure": "a calculated one from the Materials Project"}, "values": {"electronic_permittivity": 2.83, "static_permittivity": null, "refractive_index": 1.682, "birefringence": 0.014, "lowest_optical_vibration_at_Γ_in_cm⁻¹": -29, "highest_vibration_at_Γ_without_the_longitudinal_shift_in_cm⁻¹": 959, "highest_vibration_at_Γ_with_the_longitudinal_shift_in_cm⁻¹": 1040}, "notes_on_the_results": {"notes": ["Electronic permittivity ε∞, with the ions held: 2.81 in the plane of a and b and 2.86 along c, with a mean of 2.83. Well below the gap and above the vibrations, the mean gives a refractive index of 1.682, and the birefringence is 0.014, with the higher index for a field along c.", "Born charges in e, as means over directions: Ca +2.42 (principal values +2.09, +2.42 and +2.74), Mg +1.95 (principal values +1.61, +2.12 and +2.12), Si +2.82, O1 −1.90 (principal values −2.85, −1.54 and −1.31), O2 −1.76 (principal values −2.28, −1.60 and −1.40), O3 −1.75 (principal values −2.04, −1.69 and −1.52).", "The static permittivity is too unsure to count as a result. A vibration at Γ is imaginary, at 29i cm⁻¹, so in BLYP the crystal would distort, unless zero-point motion or heat holds it. The ions' response holds only at a minimum. Moving the atoms along the vibration at 29i cm⁻¹ would lower the space group to P-4. As calculated, the static permittivity would be 15.8 in the plane of a and b and 8.03 along c, with a mean of 13.2.", "Optical vibrations at Γ, without the longitudinal shift, run from 29i to 959 cm⁻¹, and number 69. The lowest one's kinetic energy is 52% Ca and 44% O, and the highest one's 71% O and 28% Si. With the field that a long polar wave brings, the highest frequency in any direction is 1040 cm⁻¹, and that vibration's kinetic energy is 52% O and 48% Si.", "By site, the lowest vibration's kinetic energy is 52% Ca, 25% O3 and 19% O2."], "on_the_method": {"caveats": ["The static permittivity is too unsure to count as a result. A vibration at Γ is imaginary, at 29i cm⁻¹, so in BLYP the crystal would distort, unless zero-point motion or heat holds it."]}}, "run_times": {"this_calculation": ["Our DFT code, BLYP DFPT Γ-point phonons, permittivity and Born charges with their ground state (24 atoms, 24 k-points, 96-point k-mesh for the field's response in a reduced basis): 74 s on 16 vCPUs (AMD EPYC)."]}}